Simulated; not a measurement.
{"material": "Mg(0001) on ZrSi(210) (FeB structure)", "family": "metal films on silicides and a germanide", "design": {"metal": "Mg(0001)", "substrate": "ZrSi(210)"}, "interface": "Mg(0001) on ZrSi(210) (FeB structure)", "metal_structure": "hcp", "model": "A clean film on a clean face, at 0 K. It is strained to a common cell with at least six of its atoms to a layer, and never to a smaller one or a multiple of that, even where the two lattices match, so it usually meets the face at many different sites. The work of adhesion is the work to part them, or twice the metal's surface energy if that is less. The contact angle follows from it by the Young–Dupré equation.", "method": "r²SCAN+rVV10 with PAW at 450 eV, in the DFT code. The learned potential PET-MAD searched for the face's reconstruction and the film's placing, and DFT relaxed the lowest that it found, with the ceramic's lower half held and the film's outer layers rigid. There is no dipole correction. Each material's crystal and surface energy, and an insulator's band edges, were calculated once beforehand, and aren't among this design's timed runs.", "check_against_measurements": {"summary": "No measurement of wetting was found for these crystals, so the values are unchecked. On insulating oxides and halides, the same method's changes were 0.73 J/m² off, against 0.84 for predicting none.", "properties": {}}, "warnings": ["To fit the cell, the film is strained by over 7% in one direction, far more than a thick film would hold. The work to part is that strained film's, while the metal's surface energy, which sets the contact angle and caps the work of adhesion, is the unstrained one."], "work_of_adhesion_J_per_m2": 1.33, "work_to_part_J_per_m2": 1.92, "work_to_part_before_sides_relax_J_per_m2": 2.01, "work_to_part_by_PET_MAD_J_per_m2": 1.79, "given_back_as_sides_relax_J_per_m2": {"film": 0.05, "ceramic": 0.05}, "contact_angle_degrees": 0, "metal_surface_energy_J_per_m2": 0.66, "ceramic_surface_energy_mean_of_both_faces_J_per_m2": 1.79, "first_layer_above_highest_ceramic_atom_angstrom": 2.1, "first_layer_to_nearest_ceramic_atom": {"Mg–Si": {"least_angstrom": 2.69, "mean_angstrom": 2.78, "film_atoms": 6, "film_atoms_near_the_least": 6, "near_means_within_angstrom": 0.35}, "Mg–Zr": {"least_angstrom": 3.09, "mean_angstrom": 3.12, "film_atoms": 6, "film_atoms_near_the_least": 6, "near_means_within_angstrom": 0.35}}, "in_the_top_angstrom_of_a_cell_of_the_bare_face": "4 Si and 4 Zr", "area_angstrom2": 54.7, "film_principal_strains": [0.079, -0.0378], "angle_as_laid_between_film_shortest_in_plane_bond_and_face_shortest_repeat_degrees": 32.9, "k_mesh": [5, 3, 1], "crystals": ["ZrSi is indexed in Pnma, with a = 6.993 Å, b = 3.785 Å, c = 5.306 Å, as DFT relaxed it. It started from the Materials Project's entry mp-893, which PET-MAD relaxed first."], "structure_relaxed_by_PET_MAD": {"cell_angstrom": [[0.0, 5.306, 0.0], [-10.306, 0.0, 0.0], [0.0, 0.0, 29.506]], "elements": ["Si", "Si", "Zr", "Zr", "Zr", "Zr", "Si", "Si", "Si", "Si", "Zr", "Zr", "Zr", "Zr", "Si", "Si", "Si", "Si", "Zr", "Zr", "Zr", "Zr", "Si", "Si", "Si", "Si", "Zr", "Zr", "Zr", "Zr", "Si", "Si", "Mg", "Mg", "Mg", "Mg", "Mg", "Mg", "Mg", "Mg", "Mg", "Mg", "Mg", "Mg", "Mg", "Mg", "Mg", "Mg", "Mg", "Mg", "Mg", "Mg", "Mg", "Mg", "Mg", "Mg"], "positions_angstrom": [[-3.272, 1.898, 5.5], [-8.425, 0.754, 5.5], [-0.593, 2.005, 5.85], [-5.746, 0.648, 5.85], [-2.663, 4.64, 6.326], [-7.816, 3.319, 6.326], [-5.083, 3.349, 6.205], [-10.236, 4.609, 6.206], [-6.059, 1.963, 8.141], [-0.906, 0.69, 8.142], [-3.336, 1.999, 8.307], [-8.488, 0.654, 8.307], [-5.422, 4.644, 8.825], [-0.268, 3.316, 8.825], [-7.848, 3.38, 8.988], [-2.694, 4.579, 8.988], [-8.777, 1.917, 10.714], [-3.624, 0.742, 10.713], [-6.053, 2.0, 10.878], [-0.9, 0.657, 10.877], [-8.105, 4.636, 11.426], [-2.95, 3.329, 11.428], [-0.227, 3.351, 11.549], [-5.38, 4.617, 11.548], [-6.349, 0.672, 13.364], [-1.196, 1.988, 13.358], [-8.785, 1.954, 13.453], [-3.63, 0.704, 13.454], [-0.528, 4.71, 13.854], [-5.678, 3.256, 13.847], [-2.968, 3.451, 14.231], [-8.117, 4.514, 14.228], [-2.39, -0.135, 16.366], [-0.723, 2.511, 16.051], [-5.845, 0.126, 16.05], [-4.148, 2.552, 16.474], [-9.298, 0.116, 16.474], [-7.52, 2.788, 16.365], [-4.129, 0.555, 18.864], [-2.366, 3.227, 18.871], [-7.492, 0.599, 18.842], [-5.836, 3.266, 18.932], [-0.718, 0.606, 18.916], [-9.307, 3.23, 18.839], [-2.395, -0.04, 21.443], [-0.678, 2.613, 21.443], [-5.831, -0.04, 21.443], [-4.113, 2.613, 21.443], [-9.266, -0.04, 21.443], [-7.548, 2.613, 21.443], [-4.113, 0.844, 24.006], [-2.395, 3.497, 24.006], [-7.548, 0.844, 24.006], [-5.831, 3.497, 24.006], [-0.678, 0.844, 24.006], [-9.266, 3.497, 24.006]]}, "structure_relaxed_by_DFT": {"cell_angstrom": [[0.0, 5.306, 0.0], [-10.306, 0.0, 0.0], [0.0, 0.0, 29.506]], "elements": ["Si", "Si", "Zr", "Zr", "Zr", "Zr", "Si", "Si", "Si", "Si", "Zr", "Zr", "Zr", "Zr", "Si", "Si", "Si", "Si", "Zr", "Zr", "Zr", "Zr", "Si", "Si", "Si", "Si", "Zr", "Zr", "Zr", "Zr", "Si", "Si", "Mg", "Mg", "Mg", "Mg", "Mg", "Mg", "Mg", "Mg", "Mg", "Mg", "Mg", "Mg", "Mg", "Mg", "Mg", "Mg", "Mg", "Mg", "Mg", "Mg", "Mg", "Mg", "Mg", "Mg"], "positions_angstrom": [[-3.272, 1.898, 5.5], [-8.425, 0.754, 5.5], [-0.593, 2.005, 5.85], [-5.746, 0.648, 5.85], [-2.663, 4.64, 6.326], [-7.816, 3.319, 6.326], [-5.083, 3.349, 6.205], [-10.236, 4.609, 6.206], [-6.059, 1.963, 8.141], [-0.906, 0.69, 8.142], [-3.336, 1.999, 8.307], [-8.488, 0.654, 8.307], [-5.422, 4.644, 8.825], [-0.268, 3.316, 8.825], [-7.848, 3.38, 8.988], [-2.694, 4.579, 8.988], [-8.821, 1.915, 10.707], [-3.668, 0.738, 10.712], [-6.1, 1.99, 10.889], [-0.946, 0.664, 10.889], [-8.167, 4.636, 11.39], [-3.015, 3.325, 11.393], [-0.295, 3.353, 11.543], [-5.448, 4.609, 11.544], [-6.435, 0.67, 13.376], [-1.283, 1.987, 13.366], [-8.875, 1.954, 13.417], [-3.722, 0.703, 13.43], [-0.603, 4.699, 13.823], [-5.758, 3.264, 13.82], [-3.042, 3.455, 14.183], [-8.193, 4.505, 14.178], [-2.434, -0.116, 16.326], [-0.744, 2.55, 16.078], [-5.854, 0.062, 16.084], [-4.197, 2.545, 16.44], [-9.356, 0.087, 16.446], [-7.565, 2.75, 16.313], [-4.128, 0.578, 18.859], [-2.398, 3.249, 18.853], [-7.519, 0.61, 18.832], [-5.848, 3.284, 18.905], [-0.734, 0.632, 18.908], [-9.296, 3.252, 18.84], [-2.393, -0.05, 21.41], [-0.676, 2.603, 21.41], [-5.829, -0.05, 21.41], [-4.111, 2.603, 21.41], [-9.264, -0.05, 21.41], [-7.546, 2.603, 21.41], [-4.111, 0.834, 23.973], [-2.393, 3.487, 23.973], [-7.546, 0.834, 23.973], [-5.829, 3.487, 23.973], [-0.676, 0.834, 23.973], [-9.264, 3.487, 23.973]]}, "work_of_adhesion_is_capped": "The calculated work to part is larger than the metal's own work of cohesion, so the work of adhesion is the latter. The work to part is the interface's, and a margin of under about 0.1 J/m² doesn't settle which would break first.", "run_times": ["search of a film's placings with PET-MAD (56 atoms): 33 s on 16 vCPUs (AMD EPYC).", "r²SCAN+rVV10 relaxation of a slab, 5 runs (24 to 56 atoms): 22 to 94 s each on 16 vCPUs (AMD EPYC, Intel Xeon)."]}